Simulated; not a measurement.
{"formula": "AgRuF7", "space_group": "P2_1/c", "property": "Mössbauer parameters", "of": {"nucleus": "99Ru"}, "method": {"name": "r²SCAN+rVV10", "program": "dft", "known_error": "In our tests its isomer shifts missed 11 measured ones by 0.06 mm/s on average, of a range of 1.9."}, "notes": ["The parameters are for atoms at rest. Velocities are for the γ ray of 89.4 keV. The coupling is eQVzz, for the excited level's tabulated quadrupole moment Q of +231 mb (Stone, IAEA, INDC(NDS)-0833, 2021).", "The hyperfine field rests on the calculated magnetic order, leaves out its orbital and dipolar parts, which can be as large, and isn't given as a value. In our tests on two oxides, with parallel spins, it was 0.9 and 2.9 times the measured one.", "The isomer shift is against Ru metal, from the density at the nucleus by a straight line that is fitted to the measured shifts of 11 sites. Four of those are complex ions, which we calculated in salts of our own choice. We haven't compared this nucleus's calculated couplings with measured ones.", "The gradients are those of the magnetic state, whose order, uneven filling of the orbitals or slight distortion can give a site a gradient or an asymmetry that the structure's symmetry forbids.", "The gradient at Ru depends on how its open d shell is filled, which spin–orbit coupling, left out here, can change. In our tests on four salts of Fe with nearly degenerate d orbitals, the splittings were mostly 1.6 to 3 times too large.", "The remaining notes are on the crystal's structure and ground state.", "A non-collinear magnetic order, of which none was calculated, may be lower.", "Without a U, the gap in r²SCAN+rVV10 of a compound with moments on an open d shell can be several times too narrow.", "r²SCAN+rVV10 can choose the wrong magnetic order, or give one to a crystal that really has none."], "caution": "The crystal's structure or ground state is in some doubt; see the notes after the results.", "structure": {"cell": {"a": 8.362, "b": 5.349, "c": 11.865, "beta": 112.99}, "sites": [["Ag", "4e", 0.1552, 0.1882, 0.2215], ["Ru", "4e", 0.2868, 0.6943, 0.0563], ["F", "4e", 0.0251, 0.6212, 0.7349], ["F", "4e", 0.0486, 0.7438, 0.4973], ["F", "4e", 0.2741, 0.5267, 0.1957], ["F", "4e", 0.2443, 0.1023, 0.4713], ["F", "4e", 0.3238, -0.0036, 0.1491], ["F", "4e", 0.3053, 0.6311, 0.4294], ["F", "4e", 0.4761, 0.1359, 0.3781]], "relaxed_in": "r²SCAN+rVV10", "starting_structure": "a measured one from the Crystallography Open Database"}, "values": {"sites": {"Ru": {"isomer_shift_mm_per_s": 0.06, "quadrupole_coupling_mm_per_s": -0.26, "Vzz_1e21_V_per_m2": -3.4, "asymmetry": 0.2, "Vzz_axis": "towards a neighbouring F", "contact_hyperfine_field_T": null}}}, "ground_state": {"method": "r²SCAN+rVV10", "program": "dft", "energy_above_hull_meV_per_atom": 0, "magnetic_order": "antiferromagnetic"}, "notes_on_the_results": {"notes": ["At Ru the calculation gives a contact hyperfine field of size 56.7 T.", "By Löwdin's projections, Ru's d orbitals hold 5.58 electrons, and dxy + dx²−y² − (dxz + dyz)/2 − dz² is −0.02, with z along the axis of Vzz. These counts move charge from anions to cations, so they compare only between sites with like neighbours, and to about 0.03 electron. A positive imbalance makes Vzz more positive, but uneven p orbitals, which aren't counted, often outweigh it.", "The remaining notes are on the crystal's structure and ground state.", "Its volume ends 6% smaller than in the measured structure from which it began. The calculation leaves out thermal and zero-point expansion.", "The ground state leaves out spin–orbit coupling, which is strong on Ru, and can change or remove the moments, and with them the order and any gap."]}, "run_times": {"this_property": ["r²SCAN+rVV10 single point with electric field gradients (36 atoms, 96 k-points, spin-polarised): 2.2 min on 16 vCPUs (AMD EPYC).", "r²SCAN+rVV10 single point (36 atoms, 96 k-points, spin-polarised): 3.4 min on 16 vCPUs (AMD EPYC).", "Together these used 91 vCPU-minutes."]}}